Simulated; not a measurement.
{"formula": "LaAl4", "space_group": "I4/mmm", "property": "optical response and colour of a metal", "method": {"name": "r²SCAN", "program": "dft", "known_error": "In our tests on 21 metals, its reflectance near 633 nm missed the measured one by 4 percentage points in the median, but by 19 to 28 in copper, TiN and AuAl₂, and in an earlier test by 38 in VN."}, "notes": ["The spectrum is that of independent particles, without local fields or spin–orbit coupling. The free electrons' damping isn't calculated, but taken as 0.1 eV. The transitions between bands are smeared by 0.1 eV, and their lifetimes, which would smooth peaks and dips, are left out.", "A reflectance is a flat surface's at normal incidence, and the colour is that of its mirror reflection in daylight. They and ε are means over polarisations. The film is free-standing and has that mean ε, and the sunlight is AM1.5G. The sphere is far smaller than the wavelength, and a value for a range is a mean over photon energy. The dip is the lowest clear local minimum from 390 to 750 nm, and its place is only rough.", "r²SCAN misplaces the f levels of La, so the transitions from or to them are unreliable.", "The lowest plasmon is taken as the first energy at which ε₁ rises through zero with an ε₂ under 2, or under 5 if that zero is sharp. The strongest peak of energy loss can lie far higher. Over 8 eV ε₁ often grazes zero, so the plasmon can be many eV wide, and another zero could have counted. Its energy hasn't been tested against measurement."], "structure": {"cell": {"a": 4.351, "c": 11.198}, "sites": [["La", "2a", 0, 0, 0], ["Al", "4d", 0, 0.5, 0.25], ["Al", "4e", 0, 0, 0.3853]], "relaxed_in": "r²SCAN", "starting_structure": "a calculated one from the Materials Project"}, "values": {"unscreened_plasma_energy_of_free_electrons_eV": 5.05, "least_unscreened_plasma_energy_over_polarisations_eV": 4.85, "polarisation_of_plasmon_and_onset": "along c", "lowest_plasmon_eV": 13.38, "interband_onset_eV": null, "reflectance_percent": {"450 nm": 64, "550 nm": 57, "633 nm": 60, "650 nm": 60}, "permittivity_at_633_nm": {"ε1": -3.1, "ε2": 26}, "dip_in_reflectance": {"wavelength_nm": 520, "reflectance_percent": 56}, "interband_ε2": {"0.5 eV": 44, "0.75 eV": 50, "1 eV": 51, "1.25 eV": 37, "1.5 eV": 30, "2 eV": 25, "3 eV": 19, "5 eV": 7.2}, "plasmonic_quality_−ε1/ε2_at_633_nm": 0.12, "colour_CIELAB": {"L*": 81, "a*": 4, "b*": -4, "C*": 6}, "sunlight_absorbed_by_an_opaque_piece_percent": 35, "daylight_through_a_10_nm_film_percent": 18, "width_of_hyperbolic_range_eV": 0.0, "absorption_of_a_small_sphere_in_water_um2_per_um3": {"400 to 700 nm": 11, "700 to 1350 nm": 4.3}, "mean_interband_ε2_from_800_to_2500_nm": 43}, "ground_state": {"method": "r²SCAN", "program": "dft", "energy_above_hull_meV_per_atom": 5, "magnetic_order": "none"}, "notes_on_the_results": {"notes": ["The free electrons' plasma energy is 5.05 eV (4.8 across c and 5.4 along c). The plasmon is given for light polarised along c, where the crystal conducts best. With the transitions between bands, the lowest plasmon lies at 13.38 eV, where that polarisation's ε₁ rises through zero and ε₂, with the free electrons' part, is 0.12.", "For light polarised along c, the ε₂ of the transitions between bands is already over 1 at 0.3 eV, the lowest energy that is looked at, so no onset is given. A clear window, in which it stays under 1 just above the plasmon, is looked for only where the plasmon lies under 5 eV.", "At 633 nm, depending on the polarisation, it reflects 61% across c and 57% along c, a contrast of 4 points.", "The absorption of a small sphere of it in water has no strong, clear peak between 0.5 and 5 eV, but rises to 62 μm² per μm³ by 5 eV. The sphere's plasmon needs ε₁ near −3.5 and a small ε₂.", "From 0.76 eV to 0.97 eV, ε₁ is negative for one polarisation and positive for another, and that is the widest of several such stretches. But to count as hyperbolic it has to be larger in size than ε₂ in both, and no such range is 0.05 eV wide. Within that stretch it comes nearest at 0.88 eV, where ε is 3.2 + 59i across c and −25 + 41i along c."]}, "run_times": {"this_property": ["r²SCAN single point with independent-particle optics (5 atoms, 576 k-points, 43 empty bands): 91 s on 4 vCPUs (AMD EPYC)."]}}